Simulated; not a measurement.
{"defect": "one of the stack's own Si–Si bonds", "passivant": "2 F", "place": "1.5 Å into the Si₀.₇₅Ge₀.₂₅ from interface 1, strained Si₀.₇₅Ge₀.₂₅(001) under SiO₂", "stack": "SiO₂ on strained Si₀.₇₅Ge₀.₂₅(001)", "series": ["the passivants of one bond (at Si90–Si98, one of the stack's own Si–Si bonds) in a stack of SiO₂ on strained Si₀.₇₅Ge₀.₂₅(001), by the passivant"], "model": "The clean cell has 208 atoms and is 10.9 × 10.9 Å in the plane. It repeats 18 Å of Si₀.₇₅Ge₀.₂₅ and 12 Å of amorphous SiO₂, with no vacuum. In the plane the Si₀.₇₅Ge₀.₂₅ has r²SCAN's lattice constant of Si (a = 5.444 Å). The alloy is ordered, but its atoms that bond to the film's anions are all Si, and so are those that bear H. Its band edges are those of a 16-atom cell of another order, which in r²SCAN lay within 0.06 eV (about 10% of the gap) of the mean of six random 64-atom ones. The film is one small, fully bonded network of about 2.2 g/cm³, which stands in for the glass. The channel's atoms with one, two and three bonds to O number 2, 5 and 2 at interface 1, and 2, 5 and 0 at interface 2. The cell has the bonds of a model of SiO₂ on Si(001). That is one of 48 networks that were annealed by switching bonds under a model of springs, with six H atoms on chosen sorts of site. The learned potential PET-MAD relaxed the lowest, and r²SCAN chose among eight for a low energy, a clean gap, a small field in the channel and a usual density. The cell was aged until 47 anneals and pushes with PET-MAD proposed nothing that r²SCAN put 0.01 eV lower. r²SCAN then relaxed its atoms and its period. A real interface has many local structures, and this is only one. The disorder of so small a cell leaves a built-in field of about 0.5 V/nm in the film, in HSE06, which shifts its levels with depth. The alloy's order has two planes of pure Si and two of half Ge in turn, which a trend with depth will follow. The three planes beside interface 2 have no Ge.", "method": "Plane-wave PAW DFT in our DFT code, with waves that fade out about a cutoff of 510 eV and end at 561, the one k-point (¼, ¼, ¼) and 0.01 eV of Gaussian smearing. The meta-GGA r²SCAN and the screened hybrid HSE06 each relaxed all the atoms, at a fixed lattice. The learned potential PET-MAD, which knows no charge, relaxed 44 starts of the bare defect and 54 with the passivant, and proposed their forms. Rough neutral single points, and then the relaxed states' orbitals, suggested which charges could be stable with the Fermi level between about -1.6 and 2.5 eV on HSE06's scale below. No charge past ±4 was tried, nor past ±2 in a cell that differs from the clean one only by an O atom or an added H. r²SCAN relaxed the likeliest forms, and any that were built by rule, with the charge +2, +1 or 0 when bare and +2, +1 or 0 with the passivant. In each charge that the bare defect or the passivated one held, it also relaxed any new form among the lowest two that another learned potential found from those forms and 32 or more distortions. For the bare and the passivated defect that search had two rounds, whose starts and forms are counted together, repeats included. The second had more and other distortions, and handed up to twice as many forms to r²SCAN. HSE06 relaxed the lowest of them, and further starts. Each charge's lowest state was then solved again with a free spin and a search for lower electronic states. A charge counts only if it stays at the defect, and its periodic images are removed by this study's own solution of Komsa and Pasquarello's model for layered dielectrics. The single points are only of the charges that HSE06 holds. So small a cell can't show a shallow level. A layer's band edges are calculated apart, in the same functional on a k-mesh, and lined up by the potential at its inner atoms. They are the bulk material's, and lack a thin layer's confinement, though a monolayer's are those of the lone sheet. A crystal's have r²SCAN's shift from spin–orbit coupling, which nothing else has, and a glass's lie in the tails of its bands. No energy has vibrations or temperature.", "known_errors": "Against 10 measured activation energies of H₂'s reaction with dangling bonds and of the H's loss, with zero-point terms, HSE06 was 0.35 eV off on average (16% of their size). That missed our marks, but beat predicting no change between like cases. The others' mean misses were: HISS 0.36 eV (17%), r²SCAN 0.39 eV (18%). At the Si and Ge of a channel, its barriers counted from H₂ in the gas were on average 0.33 eV too low (21%), and its energies to free an H atom 0.48 eV too high (18%). Some of the measured barriers count from H₂ dissolved in the oxide, which could move that first error by 0.1 eV (6%) either way. Those are all in Si, SiGe, SiC or SiO₂, and no other material's, passivant's or step's energy was checked. r²SCAN's anharmonic X–H stretches were on average 2.6% from 12 measured ones, some of them on free surfaces. That failed our check, as it did no better between like cases than predicting no change. Against 10 measured levels of dangling bonds at Si and SiC under SiO₂, HSE06 was 0.58 eV off on average (28% of the gap). That failed our check, as it did no better between like cases than predicting no change. On Si its +1/0 levels were on average 0.31 eV too low (28%), and its 0/−1 levels 0.13 eV too high (12%). On SiC those of a C adatom over a second-layer C, which may not be the measured centre, were 2.01 eV too high (62%). Against 46 measured levels of main-group defects in bulk crystals, placed in the middle of such stacks' channels, HSE06 gave a value for 43, and was 0.13 eV off on average (7% of the gap). That missed our marks, but beat predicting no change between like cases. Against 24 measured levels of transition metals placed likewise, HSE06 was 0.18 eV off on average (13% of the gap). That passed our check. Against 9 measured levels in insulators, which are less surely assigned, HSE06 gave a value for 7, and was 0.54 eV off on average (8% of the insulator's calculated gap), mostly too low. That missed our marks, but beat predicting no change between like cases. Against 36 measured valence offsets at insulators, HSE06 was 0.73 eV off on average (36% of their size), mostly too low. That missed our marks, but beat predicting no change between like cases. HSE06's isotropic hyperfine couplings were a median of 22% from 9 measured ones. That missed our marks, but beat predicting no change between like cases. A 4×4 k-mesh moved r²SCAN's formation energies of seven defects by up to 0.03 eV (about 1%) in a stack on Si that is 12 Å wide, and a Si vacancy's by 0.18 eV (about 5%) in one of 11 Å. The search for forms had one round unless the method says two, and it can miss a lower one, above all in a glass. After one round, a harder search put some charge over 0.1 eV lower in r²SCAN in 18 of 70 random defects, by 0.55 eV on average (19% of those formation energies) and up to 1.3. After two, a third round did so in 8 of 50 others, by 0.47 eV on average (23% of those formation energies) and up to 1.0. A state with fewer than two unpaired electrons had our DFT code's light search for lower electronic states, and its standard one lowered none of 180 such states. In 139 defects, VASP's r²SCAN levels on the same structures differed by 0.02 eV on average (0.8% of the first layer's HSE06 gap). In 73 cases drawn at random, a wider search from another seed found a passivated form over 0.1 eV lower in r²SCAN for 21, by up to 3.44 eV (74% of its binding energy). In 69 cases, VASP's r²SCAN binding energy on the same structures differed by 0.03 eV on average (0.5%).", "notes": ["The lone interstitial: In HSE06's charge +1 it brings the new bonds Si55–F209 and Si64–F209. In HSE06's charge −1 it brings the new bond Si40–F209.", "At a level outside the gap of Si₀.₇₅Ge₀.₂₅, one of the two charges would in time give its carrier to those bands. It stays at the defect here, since this thin cell's gap is wider or its own atoms hold it.", "With the passivant: In HSE06 these atoms have left their sites in the clean stack, by up to 1.7 Å: in charge +2, +1 and 0, Si98. The energies and levels of such a charge include that rearrangement.", "With the passivant: In charge 0 it lies 0.4 Å into the Si₀.₇₅Ge₀.₂₅ from interface 1, strained Si₀.₇₅Ge₀.₂₅(001) under SiO₂."], "conventions": "Edges, levels and orbitals count from each functional's own valence edge of Si₀.₇₅Ge₀.₂₅, where that layer comes nearest to the bare defect, though a lone interstitial inside that layer counts from the edge at its own place. A built-in field makes that edge vary with depth, which moves any energy that changes the charge. A binding energy is what it takes to remove the passivant, and a reaction energy is negative where passivation gives energy off. An energy at an edge or at mid-gap has the Fermi level there in Si₀.₇₅Ge₀.₂₅, and each defect in its lowest held charge. Atoms keep their numbers in the clean stack, added ones follow those, and z runs across the layers. Each near atom is at its periodic image nearest the defect, so a bond may cross the cell's edge. An IAO charge is an atom's charge in our DFT code's intrinsic atomic orbitals.", "band_edges_eV": {"HSE06": {"Si₀.₇₅Ge₀.₂₅": {"valence": 0.0, "conduction": 0.91}, "amorphous SiO₂": {"valence": -3.74, "conduction": 3.73}}, "HISS": {"Si₀.₇₅Ge₀.₂₅": {"valence": 0.0, "conduction": 1.17}, "amorphous SiO₂": {"valence": -4.26, "conduction": 4.28}}, "TASK": {"Si₀.₇₅Ge₀.₂₅": {"valence": 0.0, "conduction": 0.84}, "amorphous SiO₂": {"valence": -3.57, "conduction": 4.93}}, "r²SCAN": {"Si₀.₇₅Ge₀.₂₅": {"valence": 0.0, "conduction": 0.57}, "amorphous SiO₂": {"valence": -3.14, "conduction": 3.22}}, "G₀W₀ from HSE06, in the bulk crystal, on HSE06's scale, with no like correction to the defect's levels": {"known_error": "G₀W₀'s edges aren't shown to be better than the hybrids'. It has no vertex terms or vibrations, its gap of Si is 1.41 eV, or 26% over the 1.12 measured at room temperature, and a start from r²SCAN made seven crystals' gaps 6 to 15% narrower.", "Si₀.₇₅Ge₀.₂₅": {"valence": -0.55, "conduction": 0.63}}}, "binding_energy_eV": {"against 2 free F atoms": {"with both in charge +2": {"HSE06": 9.93, "HISS": 10.27, "r²SCAN": 10.45}, "with both in charge 0": {"HSE06": 8.91, "HISS": 9.11, "r²SCAN": 9.39}, "at the valence edge": {"HSE06": 8.91, "HISS": 9.11, "r²SCAN": 9.39}, "at mid-gap": {"HSE06": 8.91, "HISS": 9.11, "r²SCAN": 9.39}, "at the conduction edge": {"HSE06": 8.91, "HISS": 9.11, "r²SCAN": 9.39}}, "against 2 separate atoms of interstitial F, as found at one place 8.4 Å into the Si₀.₇₅Ge₀.₂₅": {"at the valence edge, where HSE06 gives that the charge +1": {"HSE06": 2.87, "r²SCAN": 3.33}, "at mid-gap, where HSE06 gives that the charge +1": {"HSE06": 3.78, "r²SCAN": 3.9}, "at the conduction edge, where HSE06 gives that the charge −1": {"HSE06": 3.32, "r²SCAN": 3.55}}}, "reaction_energy_at_mid-gap_eV": {"exchanging atoms with F₂ molecules": {"HSE06": -7.36, "HISS": -7.81, "r²SCAN": -7.68}, "from 2 HF, giving off H₂": {"HSE06": -1.55, "HISS": -1.73, "r²SCAN": -2.05}}, "effect on the gap of Si₀.₇₅Ge₀.₂₅": {"bare, it is neutral across the gap; with the passivant, it is neutral across the gap": ["HSE06", "HISS", "TASK", "r²SCAN"]}, "lowest_held_charges_as_the_Fermi_level_rises_through_that_gap": {"bare": {"HSE06": ["0"], "HISS": ["0"], "TASK": ["0"], "r²SCAN": ["0"]}, "passivated": {"HSE06": ["0"], "HISS": ["0"], "TASK": ["0"], "r²SCAN": ["0"]}}, "charge_transition_levels_eV": {"bare": {"+2/0": {"HSE06": -0.84, "HISS": -0.78, "TASK": -1.26, "r²SCAN": -1.05}}, "passivated": {"+2/+1, which are never the lowest together in HSE06": {"HSE06": 0.0, "HISS": 0.1}, "+2/0": {"HSE06": -0.33, "HISS": -0.19, "TASK": -0.67, "r²SCAN": -0.52}, "+1/0, which are never the lowest together in HSE06": {"HSE06": -0.66, "HISS": -0.49, "TASK": -1.1, "r²SCAN": -0.82}}}, "agreement_of_the_functionals": {"spread_of_the_binding_energy_at_mid-gap": "0.48 eV, or 5% of HSE06's binding energy", "all_give_the_reaction_with_the_elements_one_sign": true}, "bare_at_mid-gap_in_HSE06": [{"charge": "0", "net_spin_moment_mu_B": 0, "atoms": [{"atom": "Si90", "bonds_angstrom": {"O108": 1.689, "Si98": 2.312, "Si82": 2.382, "Si81": 2.382}, "bond_angles_degrees": [85.7, 102.8, 108.2, 114.0, 119.4, 125.8], "iao_charge": 0.47, "iao_charge_in_the_clean_stack": 0.47}, {"atom": "Si98", "bonds_angstrom": {"O203": 1.627, "O208": 1.648, "Ge95": 2.299, "Si90": 2.312}, "bond_angles_degrees": [103.3, 105.2, 109.0, 111.6, 111.7, 116.0], "iao_charge": 1.08, "iao_charge_in_the_clean_stack": 1.08}], "distances_across_the_defect_angstrom": {"Si90–Si98": 2.31}, "largest_move_of_a_host_atom_angstrom": {"within 5 Å": 0.0, "beyond": 0.01}, "included_correction_for_periodic_images_eV": 0.0}], "passivated_in_HSE06": [{"charge": "+2", "net_spin_moment_mu_B": 0, "atoms": [{"atom": "F209", "bonds_angstrom": {"Si98": 1.558}, "iao_charge": -0.52}, {"atom": "F210", "bonds_angstrom": {"Si90": 1.645}, "iao_charge": -0.53}, {"atom": "Si90", "bonds_angstrom": {"F210": 1.645, "O108": 1.823, "Si82": 2.323, "Si81": 2.324}, "bond_angles_degrees": [88.5, 98.5, 102.8, 110.3, 119.1, 126.7], "iao_charge": 0.95, "iao_charge_in_the_clean_stack": 0.47}, {"atom": "Si98", "bonds_angstrom": {"F209": 1.558, "O208": 1.588, "O203": 1.594, "O108": 1.734}, "bond_angles_degrees": [97.2, 108.7, 109.8, 112.9, 113.5, 113.6], "iao_charge": 1.88, "iao_charge_in_the_clean_stack": 1.08}, {"atom": "Ge95", "bonds_angstrom": {"Si84": 2.414, "Si85": 2.426, "Ge103": 2.464}, "bond_angles_degrees": [108.9, 118.1, 127.3], "iao_charge": 0.27, "iao_charge_in_the_clean_stack": -0.18}], "distances_across_the_defect_angstrom": {"Si90–Si98": 2.98}, "new_bonds_angstrom": {"Si90–F210": 1.65, "Si98–O108": 1.73, "Si98–F209": 1.56}, "broken_bonds_angstrom": {"Si90–Si98": 2.98, "Ge95–Si98": 3.92}, "largest_move_of_a_host_atom_angstrom": {"within 5 Å": 1.47, "beyond": 0.17}, "localised_orbitals": [{"eV": 0.07, "spin": "both", "filling": 0.0, "share_on_the_near_atoms": 0.58, "largest_shares": {"Ge95": 0.39}}], "included_correction_for_periodic_images_eV": 0.21}, {"charge": "+1", "net_spin_moment_mu_B": 1, "atoms": [{"atom": "F209", "bonds_angstrom": {"Si98": 1.564}, "iao_charge": -0.52}, {"atom": "F210", "bonds_angstrom": {"Si90": 1.635}, "iao_charge": -0.54}, {"atom": "Si90", "bonds_angstrom": {"F210": 1.635, "O108": 1.834, "Si82": 2.323, "Si81": 2.327}, "bond_angles_degrees": [86.4, 95.5, 101.8, 110.0, 118.9, 129.4], "iao_charge": 0.94, "iao_charge_in_the_clean_stack": 0.47}, {"atom": "Si98", "bonds_angstrom": {"F209": 1.564, "O208": 1.586, "O203": 1.586, "O108": 1.727}, "bond_angles_degrees": [96.3, 107.0, 110.8, 112.9, 113.6, 114.7], "iao_charge": 1.89, "iao_charge_in_the_clean_stack": 1.08}, {"atom": "Ge95", "bonds_angstrom": {"Si84": 2.389, "Si85": 2.401, "Ge103": 2.463}, "bond_angles_degrees": [106.0, 116.1, 125.2], "iao_charge": -0.04, "iao_charge_in_the_clean_stack": -0.18}], "distances_across_the_defect_angstrom": {"Si90–Si98": 3.0}, "new_bonds_angstrom": {"Si90–F210": 1.64, "Si98–O108": 1.73, "Si98–F209": 1.56}, "broken_bonds_angstrom": {"Si90–Si98": 3.0, "Ge95–Si98": 3.82}, "largest_move_of_a_host_atom_angstrom": {"within 5 Å": 1.5, "beyond": 0.17}, "hirshfeld_spins": {"Ge95": 0.5}, "hyperfine_couplings_MHz": [{"atom": "F210", "isotope": "F-19", "isotropic": 430.0, "principal_values": [413.9, 414.6, 461.5]}, {"atom": "Ge95", "isotope": "Ge-73", "isotropic": -104.9, "principal_values": [-162.7, -76.5, -75.5]}, {"atom": "Si80", "isotope": "Si-29", "isotropic": -43.1, "principal_values": [-48.5, -41.2, -39.6]}, {"atom": "Si96", "isotope": "Si-29", "isotropic": -24.3, "principal_values": [-29.4, -23.7, -20.0]}], "localised_orbitals": [{"eV": -0.19, "spin": "up", "filling": 1.0, "share_on_the_near_atoms": 0.6, "largest_shares": {"Ge95": 0.41}}], "included_correction_for_periodic_images_eV": 0.09}, {"charge": "0", "net_spin_moment_mu_B": 0, "atoms": [{"atom": "F209", "bonds_angstrom": {"Si98": 1.59}, "iao_charge": -0.54}, {"atom": "F210", "bonds_angstrom": {"Si90": 1.609}, "iao_charge": -0.55}, {"atom": "Si90", "bonds_angstrom": {"F210": 1.609, "O108": 1.642, "Si81": 2.337, "Si82": 2.341}, "bond_angles_degrees": [97.9, 102.4, 106.8, 110.3, 113.8, 122.3], "iao_charge": 1.1, "iao_charge_in_the_clean_stack": 0.47}, {"atom": "Si98", "bonds_angstrom": {"F209": 1.59, "O208": 1.627, "O203": 1.635, "Ge103": 2.355}, "bond_angles_degrees": [99.3, 104.6, 104.8, 115.9, 116.0, 116.2], "iao_charge": 1.53, "iao_charge_in_the_clean_stack": 1.08}, {"atom": "Ge95", "bonds_angstrom": {"Si96": 2.443, "Si84": 2.463, "Ge103": 2.471, "Si85": 2.479}, "bond_angles_degrees": [92.1, 101.8, 107.4, 108.6, 113.4, 131.5], "iao_charge": -0.03, "iao_charge_in_the_clean_stack": -0.18}, {"atom": "Si96", "bonds_angstrom": {"Si87": 2.33, "Si88": 2.337, "Si104": 2.37, "Ge95": 2.443}, "bond_angles_degrees": [95.9, 102.2, 102.3, 106.8, 117.2, 133.4], "iao_charge": -0.12, "iao_charge_in_the_clean_stack": -0.08}, {"atom": "Ge103", "bonds_angstrom": {"Si98": 2.355, "Si105": 2.358, "Si125": 2.396, "Ge95": 2.471}, "bond_angles_degrees": [96.3, 97.6, 103.0, 116.7, 117.7, 118.4], "iao_charge": -0.38, "iao_charge_in_the_clean_stack": -0.24}], "distances_across_the_defect_angstrom": {"Si90–Si98": 4.07}, "new_bonds_angstrom": {"Si90–F210": 1.61, "Ge95–Si96": 2.44, "Si98–Ge103": 2.35, "Si98–F209": 1.59}, "broken_bonds_angstrom": {"Si90–Si98": 4.07, "Ge95–Si98": 3.63, "Si96–Ge103": 3.54}, "largest_move_of_a_host_atom_angstrom": {"within 5 Å": 1.69, "beyond": 0.5}, "included_correction_for_periodic_images_eV": 0.0, "near_atoms_angstrom": {"Si98": [0.5, 0.95, 1.04], "O208": [-0.85, 1.22, 0.18], "O203": [1.22, -0.5, 0.81], "F210": [0.33, -0.4, -1.66], "O108": [-1.5, -1.85, -0.48], "Si90": [-0.84, -1.46, -1.94], "F209": [0.01, 0.92, 2.55], "Si99": [-2.03, 2.18, -0.43], "Si123": [2.48, -1.14, 1.61], "Ge103": [2.33, 2.36, 0.58], "Ge95": [2.52, 1.87, -1.83], "Si97": [-3.01, -2.37, -0.11], "O188": [1.95, -1.48, 3.08], "Si81": [-2.28, -0.26, -3.33], "Si84": [0.54, 2.56, -3.12], "O157": [-0.66, -1.46, 3.78], "O200": [0.36, 3.63, 2.39], "Si82": [0.4, -3.0, -3.2], "Si85": [3.23, -0.17, -3.05], "Si105": [1.29, 4.36, 1.25], "Si125": [4.06, 1.48, 1.99], "O166": [-2.27, 0.57, 4.34], "Si117": [0.59, 3.42, 3.98], "O198": [1.66, 2.31, 4.45], "O183": [-0.87, 2.98, 4.5], "Si126": [-1.54, 1.7, 5.22], "Si96": [4.22, 3.6, -2.14], "Si88": [-4.97, 2.43, -3.25], "Si87": [3.08, 5.22, -3.35], "Si104": [5.29, 5.11, -0.66]}}], "higher_forms_with_the_passivant": {"charge 0": {"r²SCAN": [{"eV_higher": 0.48, "net_spin_moment_mu_B": 0, "new_bonds_angstrom": {"Si90–F209": 1.63, "Si98–F210": 1.61}, "broken_bonds_angstrom": {"Si90–Si98": 3.51}}, {"eV_higher": 0.85, "net_spin_moment_mu_B": 0, "new_bonds_angstrom": {"Si90–F210": 1.65, "Si98–F209": 1.62}, "broken_bonds_angstrom": {"Si90–Si98": 3.31}}, {"eV_higher": 1.33, "net_spin_moment_mu_B": 0, "new_bonds_angstrom": {"Si90–F210": 1.64, "Si98–O108": 1.72, "Si98–F209": 1.58}, "broken_bonds_angstrom": {"Si90–Si98": 3.07, "Ge95–Si98": 3.58}}]}}, "run_times": ["r²SCAN relaxation in our DFT code, 10 runs (208 atoms): 37 to 381 s each on 16 vCPUs (AMD EPYC, Intel Xeon).", "search of the defect's forms with the learned potential PET-MAD, 6 runs (208 to 210 atoms): 167 to 478 s each on 16 vCPUs (AMD EPYC, Intel Xeon).", "r²SCAN single point with a search for lower states in our DFT code, 3 runs (208 atoms): 97 to 121 s each on 16 vCPUs (AMD EPYC, Intel Xeon).", "r²SCAN rough single points on the proposed forms in our DFT code, 18 runs (208 to 210 atoms): 47 to 106 s each on 16 vCPUs (AMD EPYC, AMD EPYC 9755, Intel Xeon, Intel Xeon 6975P-C).", "relaxations with a learned potential, and not DFT, 12 runs (208 to 210 atoms): 4 to 17 s each on one shared H100.", "r²SCAN relaxation in our DFT code, 39 runs (208 to 210 atoms): 10 to 21 s each on one H100.", "HSE06 relaxation in our DFT code (208 atoms): 221 s on 16 vCPUs (AMD EPYC).", "HSE06 single point with a search for lower states in our DFT code, 7 runs (208 to 210 atoms): 30 to 36 s each on one H100.", "HSE06 relaxation in our DFT code, 3 runs (208 atoms): 13 to 29 s each on one H200.", "HSE06 single point with a search for lower states in our DFT code (208 atoms): 27 s on one H200.", "HISS single point with a search for lower states in our DFT code, 2 runs (208 atoms): 42 to 58 s each on one H200.", "HISS single point with a search for lower states in our DFT code, 4 runs (208 to 210 atoms): 44 to 94 s each on one H100.", "TASK single point with a search for lower states in our DFT code, 2 runs (208 atoms): 91 to 361 s each on 16 vCPUs (AMD EPYC, Intel Xeon).", "TASK single point with a search for lower states in our DFT code, 4 runs (208 to 210 atoms): 11 to 15 s each on one H100.", "r²SCAN single point with a search for lower states in our DFT code, 5 runs (209 to 210 atoms): 11 to 15 s each on one H100.", "HSE06 relaxation in our DFT code, 8 runs (209 to 210 atoms): 14 to 32 s each on one H100."]}